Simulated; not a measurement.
{"material": "amorphous Ti₀.₆Mg₀.₄O₁.₆ on GaN", "family": "amorphous insulators on GaN and silicon carbide", "design": {"channel": "GaN", "host": "Ti", "guest": "Mg", "share": 0.4, "nitrogen": 0}, "what": "one periodic stack of amorphous Ti₀.₆Mg₀.₄O₁.₆ and GaN(0001), with two interfaces", "formula": "Ga120Mg18Ti27H18N120O81", "method": "Quenched from the melt with the learned potential PET-MAD, and partly relaxed in r²SCAN with the channel's inner planes held. The barriers use this stack's line-up, HSE06 edges for the channel, and dielectric-dependent PBE0 edges for the vibrating glass. The channel is two mirrored halves, whose backs are capped with hydrogen and face each other across a gap.", "check_against_measurements": {"summary": "Barriers for holes were compared with 18 photoemission values from three groups, mostly of simple oxides on GaN. A change of insulator within one group's values was 0.63 eV off, against 1.03 eV for predicting no change, but among the metal oxides alone it was hardly better than predicting no change. Barriers for electrons failed the same check (1.6 eV off, no better than no change), and oxynitrides, the interface's own dipole and the other properties are unchecked.", "properties": {"barrier for holes": {"bar": "missed, with an error in a change of 0.63 eV, where 0.5 was allowed and predicting no change gives 1.03", "least_change_taken_as_resolved": "0.65 eV"}}, "failed": {"barrier for electrons": "an error in a change of 1.63 eV, against a bar of 0.50 and 1.60 for predicting no change"}}, "caveats": ["The hybrid's gaps of these glasses can miss those of real films by about 2 eV either way. Silica's is 9.9 eV against a measured 8.9 (Afanas'ev and Stesmans, 2000), and MgO's barriers on GaN are 2.3 eV for holes and 0.1 for electrons, against a measured 1.2 and 2.8 (Supardan and colleagues, 2019)."], "caution": "Some of these results are doubtful; see the notes after them.", "against_photoemission": "This very pair wasn't compared. In the check's TiO₂ on GaN, the insulator's conduction edge over the channel's valence edge is 0.53 eV above one group's measured value, and the barrier for holes is 0.34 eV above one group's measured value. This design may miss by another amount.", "quench_ps": 13.8, "barriers_ev": {"electrons": 0.861, "holes": 1.167}, "r2scan_gap_at_one_k_point_ev": 2.323, "largest_force_left_ev_angstrom": 0.041, "structure_from_learned_potential": {"lattice_angstrom": [[9.567, 5.524, 0.0], [-9.567, 5.524, 0.0], [0.0, 0.0, 46.275]], "sites_fractional": [["Ga", 0.0053, 0.5019, 0.6059], ["Ga", 0.1711, 0.8348, 0.6043], ["Ga", 0.0029, 0.0028, 0.6067], ["Ga", 0.1736, 0.3332, 0.6077], ["Ga", 0.3397, 0.6685, 0.6052], ["Ga", 0.3331, 0.1669, 0.6048], ["Ga", 0.5089, 0.5048, 0.6076], ["Ga", 0.6736, 0.839, 0.6066], ["Ga", 0.5054, 0.0047, 0.6067], ["Ga", 0.6696, 0.3334, 0.6063], ["Ga", 0.8392, 0.6701, 0.6049], ["Ga", 0.8365, 0.1705, 0.6066], ["N", 0.1708, 0.6675, 0.5914], ["N", 0.3385, 0.0022, 0.592], ["N", 0.1674, 0.1675, 0.5916], ["N", 0.3392, 0.5, 0.5934], ["N", 0.5063, 0.8381, 0.5931], ["N", 0.5021, 0.3347, 0.5931], ["N", 0.6715, 0.672, 0.5919], ["N", 0.838, 0.005, 0.5927], ["N", 0.671, 0.1683, 0.5919], ["N", 0.8376, 0.5011, 0.5927], ["N", 0.0059, 0.8387, 0.5923], ["N", 0.006, 0.3347, 0.5933], ["Ga", 0.1669, 0.6664, 0.5497], ["Ga", 0.3344, 0.0004, 0.55], ["Ga", 0.1663, 0.1668, 0.55], ["Ga", 0.334, 0.4993, 0.5507], ["Ga", 0.5013, 0.8344, 0.5505], ["Ga", 0.5004, 0.3339, 0.5505], ["Ga", 0.6667, 0.6673, 0.5502], ["Ga", 0.834, 0.0007, 0.5504], ["Ga", 0.6673, 0.1667, 0.5501], ["Ga", 0.8339, 0.4998, 0.5503], ["Ga", 0.0008, 0.8346, 0.55], ["Ga", 0.0009, 0.3332, 0.5507], ["N", 0.0, 0.5, 0.5364], ["N", 0.1667, 0.8333, 0.5364], ["N", 0.0, 0.0, 0.5364], ["N", 0.1667, 0.3333, 0.5364], ["N", 0.3333, 0.6667, 0.5364], ["N", 0.3333, 0.1667, 0.5364], ["N", 0.5, 0.5, 0.5364], ["N", 0.6667, 0.8333, 0.5364], ["N", 0.5, 0.0, 0.5364], ["N", 0.6667, 0.3333, 0.5364], ["N", 0.8333, 0.6667, 0.5364], ["N", 0.8333, 0.1667, 0.5364], ["Ga", 0.0, 0.5, 0.4941], ["Ga", 0.1667, 0.8333, 0.4941], ["Ga", 0.0, 0.0, 0.4941], ["Ga", 0.1667, 0.3333, 0.4941], ["Ga", 0.3333, 0.6667, 0.4941], ["Ga", 0.3333, 0.1667, 0.4941], ["Ga", 0.5, 0.5, 0.4941], ["Ga", 0.6667, 0.8333, 0.4941], ["Ga", 0.5, 0.0, 0.4941], ["Ga", 0.6667, 0.3333, 0.4941], ["Ga", 0.8333, 0.6667, 0.4941], ["Ga", 0.8333, 0.1667, 0.4941], ["N", 0.1667, 0.6667, 0.4802], ["N", 0.3333, 1.0, 0.4802], ["N", 0.1667, 0.1667, 0.4802], ["N", 0.3333, 0.5, 0.4802], ["N", 0.5, 0.8333, 0.4802], ["N", 0.5, 0.3333, 0.4802], ["N", 0.6667, 0.6667, 0.4802], ["N", 0.8333, 1.0, 0.4802], ["N", 0.6667, 0.1667, 0.4802], ["N", 0.8333, 0.5, 0.4802], ["N", 0.0, 0.8333, 0.4802], ["N", 1.0, 0.3333, 0.4802], ["Ga", 0.1667, 0.6667, 0.4379], ["Ga", 0.3333, 1.0, 0.4379], ["Ga", 0.1667, 0.1667, 0.4379], ["Ga", 0.3333, 0.5, 0.4379], ["Ga", 0.5, 0.8333, 0.4379], ["Ga", 0.5, 0.3333, 0.4379], ["Ga", 0.6667, 0.6667, 0.4379], ["Ga", 0.8333, 1.0, 0.4379], ["Ga", 0.6667, 0.1667, 0.4379], ["Ga", 0.8333, 0.5, 0.4379], ["Ga", 0.0, 0.8333, 0.4379], ["Ga", 1.0, 0.3333, 0.4379], ["N", 0.0, 0.5, 0.4241], ["N", 0.1667, 0.8333, 0.4241], ["N", 0.0, 0.0, 0.4241], ["N", 0.1667, 0.3333, 0.4241], ["N", 0.3333, 0.6667, 0.4241], ["N", 0.3333, 0.1667, 0.4241], ["N", 0.5, 0.5, 0.4241], ["N", 0.6667, 0.8333, 0.4241], ["N", 0.5, 0.0, 0.4241], ["N", 0.6667, 0.3333, 0.4241], ["N", 0.8333, 0.6667, 0.4241], ["N", 0.8333, 0.1667, 0.4241], ["Ga", 0.0, 0.5, 0.3818], ["Ga", 0.1667, 0.8333, 0.3818], ["Ga", 0.0, 0.0, 0.3818], ["Ga", 0.1667, 0.3333, 0.3818], ["Ga", 0.3333, 0.6667, 0.3818], ["Ga", 0.3333, 0.1667, 0.3818], ["Ga", 0.5, 0.5, 0.3818], ["Ga", 0.6667, 0.8333, 0.3818], ["Ga", 0.5, 0.0, 0.3818], ["Ga", 0.6667, 0.3333, 0.3818], ["Ga", 0.8333, 0.6667, 0.3818], ["Ga", 0.8333, 0.1667, 0.3818], ["N", 0.1667, 0.6667, 0.368], ["N", 0.3333, 1.0, 0.368], ["N", 0.1667, 0.1667, 0.368], ["N", 0.3333, 0.5, 0.368], ["N", 0.5, 0.8333, 0.368], ["N", 0.5, 0.3333, 0.368], ["N", 0.6667, 0.6667, 0.368], ["N", 0.8333, 1.0, 0.368], ["N", 0.6667, 0.1667, 0.368], ["N", 0.8333, 0.5, 0.368], ["N", 0.0, 0.8333, 0.368], ["N", 1.0, 0.3333, 0.368], ["H", 0.3333, 1.0, 0.3459], ["H", 0.1667, 0.1667, 0.3459], ["H", 0.3333, 0.5, 0.3459], ["H", 0.5, 0.8333, 0.3459], ["H", 0.6667, 0.6667, 0.3459], ["H", 0.6667, 0.1667, 0.3459], ["H", 0.8333, 0.5, 0.3459], ["H", 0.0, 0.8333, 0.3459], ["H", 1.0, 0.3333, 0.3459], ["Ga", 0.0001, 0.5004, 0.001], ["Ga", 0.1648, 0.8285, 0.9973], ["Ga", 0.0003, 0.0011, 0.9994], ["Ga", 0.1651, 0.3342, 0.0011], ["Ga", 0.3343, 0.6677, 0.0017], ["Ga", 0.3334, 0.1666, 0.0014], ["Ga", 0.4989, 0.502, 0.0005], ["Ga", 0.6682, 0.8351, 0.999], ["Ga", 0.5007, 0.0013, 0.9996], ["Ga", 0.6655, 0.3366, 0.0022], ["Ga", 0.8345, 0.6676, 0.9993], ["Ga", 0.8309, 0.1676, 0.9987], ["N", 0.1677, 0.6667, 0.0145], ["N", 0.3305, 0.9975, 0.013], ["N", 0.1666, 0.168, 0.014], ["N", 0.3328, 0.5, 0.0145], ["N", 0.5027, 0.8349, 0.0139], ["N", 0.4975, 0.3358, 0.0149], ["N", 0.6669, 0.6677, 0.0128], ["N", 0.8332, 0.0022, 0.0134], ["N", 0.6665, 0.1689, 0.0139], ["N", 0.8321, 0.5018, 0.0146], ["N", 0.0018, 0.8342, 0.0132], ["N", 0.9971, 0.331, 0.0135], ["Ga", 0.1668, 0.6673, 0.0562], ["Ga", 0.3325, 0.9987, 0.0555], ["Ga", 0.1664, 0.1665, 0.0561], ["Ga", 0.3334, 0.5, 0.0565], ["Ga", 0.501, 0.8338, 0.056], ["Ga", 0.4995, 0.3338, 0.0566], ["Ga", 0.6672, 0.6672, 0.0556], ["Ga", 0.8335, 0.0005, 0.0556], ["Ga", 0.6669, 0.1666, 0.056], ["Ga", 0.8334, 0.5008, 0.0563], ["Ga", 0.0009, 0.8335, 0.0554], ["Ga", 0.9991, 0.3326, 0.0559], ["N", 0.0, 0.5, 0.07], ["N", 0.1667, 0.8333, 0.07], ["N", 0.0, 0.0, 0.07], ["N", 0.1667, 0.3333, 0.07], ["N", 0.3333, 0.6667, 0.07], ["N", 0.3333, 0.1667, 0.07], ["N", 0.5, 0.5, 0.07], ["N", 0.6667, 0.8333, 0.07], ["N", 0.5, 0.0, 0.07], ["N", 0.6667, 0.3333, 0.07], ["N", 0.8333, 0.6667, 0.07], ["N", 0.8333, 0.1667, 0.07], ["Ga", 0.0, 0.5, 0.1122], ["Ga", 0.1667, 0.8333, 0.1122], ["Ga", 0.0, 0.0, 0.1122], ["Ga", 0.1667, 0.3333, 0.1122], ["Ga", 0.3333, 0.6667, 0.1122], ["Ga", 0.3333, 0.1667, 0.1122], ["Ga", 0.5, 0.5, 0.1122], ["Ga", 0.6667, 0.8333, 0.1122], ["Ga", 0.5, 0.0, 0.1122], ["Ga", 0.6667, 0.3333, 0.1122], ["Ga", 0.8333, 0.6667, 0.1122], ["Ga", 0.8333, 0.1667, 0.1122], ["N", 0.1667, 0.6667, 0.1261], ["N", 0.3333, 1.0, 0.1261], ["N", 0.1667, 0.1667, 0.1261], ["N", 0.3333, 0.5, 0.1261], ["N", 0.5, 0.8333, 0.1261], ["N", 0.5, 0.3333, 0.1261], ["N", 0.6667, 0.6667, 0.1261], ["N", 0.8333, 1.0, 0.1261], ["N", 0.6667, 0.1667, 0.1261], ["N", 0.8333, 0.5, 0.1261], ["N", 0.0, 0.8333, 0.1261], ["N", 1.0, 0.3333, 0.1261], ["Ga", 0.1667, 0.6667, 0.1684], ["Ga", 0.3333, 1.0, 0.1684], ["Ga", 0.1667, 0.1667, 0.1684], ["Ga", 0.3333, 0.5, 0.1684], ["Ga", 0.5, 0.8333, 0.1684], ["Ga", 0.5, 0.3333, 0.1684], ["Ga", 0.6667, 0.6667, 0.1684], ["Ga", 0.8333, 1.0, 0.1684], ["Ga", 0.6667, 0.1667, 0.1684], ["Ga", 0.8333, 0.5, 0.1684], ["Ga", 0.0, 0.8333, 0.1684], ["Ga", 1.0, 0.3333, 0.1684], ["N", 0.0, 0.5, 0.1822], ["N", 0.1667, 0.8333, 0.1822], ["N", 0.0, 0.0, 0.1822], ["N", 0.1667, 0.3333, 0.1822], ["N", 0.3333, 0.6667, 0.1822], ["N", 0.3333, 0.1667, 0.1822], ["N", 0.5, 0.5, 0.1822], ["N", 0.6667, 0.8333, 0.1822], ["N", 0.5, 0.0, 0.1822], ["N", 0.6667, 0.3333, 0.1822], ["N", 0.8333, 0.6667, 0.1822], ["N", 0.8333, 0.1667, 0.1822], ["Ga", 0.0, 0.5, 0.2245], ["Ga", 0.1667, 0.8333, 0.2245], ["Ga", 0.0, 0.0, 0.2245], ["Ga", 0.1667, 0.3333, 0.2245], ["Ga", 0.3333, 0.6667, 0.2245], ["Ga", 0.3333, 0.1667, 0.2245], ["Ga", 0.5, 0.5, 0.2245], ["Ga", 0.6667, 0.8333, 0.2245], ["Ga", 0.5, 0.0, 0.2245], ["Ga", 0.6667, 0.3333, 0.2245], ["Ga", 0.8333, 0.6667, 0.2245], ["Ga", 0.8333, 0.1667, 0.2245], ["N", 0.1667, 0.6667, 0.2383], ["N", 0.3333, 1.0, 0.2383], ["N", 0.1667, 0.1667, 0.2383], ["N", 0.3333, 0.5, 0.2383], ["N", 0.5, 0.8333, 0.2383], ["N", 0.5, 0.3333, 0.2383], ["N", 0.6667, 0.6667, 0.2383], ["N", 0.8333, 1.0, 0.2383], ["N", 0.6667, 0.1667, 0.2383], ["N", 0.8333, 0.5, 0.2383], ["N", 0.0, 0.8333, 0.2383], ["N", 1.0, 0.3333, 0.2383], ["H", 0.3333, 1.0, 0.2604], ["H", 0.1667, 0.1667, 0.2604], ["H", 0.3333, 0.5, 0.2604], ["H", 0.5, 0.8333, 0.2604], ["H", 0.6667, 0.6667, 0.2604], ["H", 0.6667, 0.1667, 0.2604], ["H", 0.8333, 0.5, 0.2604], ["H", 0.0, 0.8333, 0.2604], ["H", 1.0, 0.3333, 0.2604], ["O", 0.1883, 0.8238, 0.6442], ["O", 0.9021, 0.2657, 0.818], ["O", 0.7635, 0.6601, 0.802], ["O", 0.194, 0.0858, 0.9015], ["O", 0.7335, 0.3645, 0.8454], ["Ti", 0.617, 0.5607, 0.7719], ["Ti", 0.3451, 0.8568, 0.728], ["Ti", 0.7406, 0.9974, 0.9364], ["O", 0.8177, 0.8425, 0.695], ["O", 0.2463, 0.1616, 0.7485], ["O", 0.3221, 0.3515, 0.9155], ["O", 0.6948, 0.8464, 0.9586], ["Mg", 0.1076, 0.9619, 0.738], ["Ti", 0.2371, 0.2442, 0.8821], ["O", 0.72, 0.0454, 0.6944], ["O", 0.1796, 0.348, 0.9605], ["O", 0.4337, 0.4399, 0.7583], ["Mg", 0.7039, 0.0391, 0.7378], ["O", 0.8506, 0.6781, 0.9593], ["O", 0.005, 0.1554, 0.6935], ["O", 0.5885, 0.5094, 0.8551], ["O", 0.9505, 0.9314, 0.8097], ["Ti", 0.7102, 0.6857, 0.6635], ["O", 0.4976, 0.1002, 0.8566], ["Ti", 0.1595, 0.1462, 0.668], ["O", 0.1586, 0.7186, 0.878], ["O", 0.9659, 0.676, 0.7141], ["O", 0.3409, 0.1873, 0.9608], ["O", 0.8549, 0.0293, 0.757], ["O", 0.256, 0.676, 0.7515], ["Ti", 0.7173, 0.5242, 0.8296], ["Ti", 0.0014, 0.8136, 0.8251], ["Mg", 0.7023, 0.3325, 0.738], ["O", 0.1424, 0.9307, 0.8525], ["Mg", 0.8796, 0.0622, 0.8717], ["O", 0.1817, 0.0379, 0.6975], ["O", 0.4998, 0.2116, 0.7518], ["Mg", 0.0165, 0.3326, 0.6643], ["Ti", 0.5116, 0.9708, 0.8781], ["O", 0.8254, 0.2479, 0.7447], ["Ti", 0.4553, 0.0272, 0.7805], ["O", 0.0757, 0.4722, 0.8641], ["Mg", 0.0996, 0.3555, 0.8357], ["O", 0.0081, 0.0152, 0.9603], ["Ti", 0.246, 0.61, 0.874], ["O", 0.0261, 0.4069, 0.7034], ["Mg", 0.8932, 0.8521, 0.9367], ["O", 0.1043, 0.3372, 0.7545], ["O", 0.2883, 0.5838, 0.9096], ["Ti", 0.9847, 0.2584, 0.7261], ["Mg", 0.9578, 0.3468, 0.7796], ["O", 0.3049, 0.4698, 0.8558], ["Ti", 0.825, 0.6896, 0.7248], ["O", 0.6711, 0.877, 0.8062], ["Ti", 0.1455, 0.6463, 0.7838], ["Ti", 0.3721, 0.1515, 0.7182], ["O", 0.7245, 0.5188, 0.7484], ["Ti", 0.6647, 0.1658, 0.668], ["O", 0.1634, 0.793, 0.9579], ["O", 0.2882, 0.1331, 0.6438], ["O", 0.3987, 0.8584, 0.8007], ["O", 0.5541, 0.4083, 0.8036], ["Mg", 0.3238, 0.0778, 0.8383], ["O", 0.7048, 0.8522, 0.6469], ["O", 0.8316, 0.1813, 0.6475], ["O", 0.6906, 0.5763, 0.6948], ["Ti", 0.8323, 0.9896, 0.6756], ["Mg", 0.2829, 0.4719, 0.7753], ["O", 0.1685, 0.3077, 0.6478], ["Mg", 0.323, 0.9951, 0.6638], ["O", 0.6304, 0.3302, 0.9628], ["O", 0.9284, 0.8346, 0.7525], ["O", 0.8882, 0.5249, 0.9104], ["O", 0.1589, 0.5085, 0.8029], ["O", 0.482, 0.4946, 0.9587], ["Mg", 0.1701, 0.1631, 0.9419], ["O", 0.0176, 0.808, 0.9121], ["O", 0.5556, 0.5277, 0.6462], ["Ti", 0.488, 0.3322, 0.9423], ["O", 0.5097, 0.0323, 0.6468], ["Mg", 0.3458, 0.833, 0.9427], ["O", 0.4064, 0.0109, 0.7014], ["O", 0.8933, 0.652, 0.8472], ["O", 0.5115, 0.9491, 0.7481], ["O", 0.0403, 0.508, 0.6457], ["O", 0.6291, 0.0298, 0.9104], ["Ti", 0.7279, 0.1978, 0.8311], ["Mg", 0.9565, 0.5512, 0.8723], ["Ti", 0.3198, 0.4999, 0.9422], ["O", 0.6557, 0.2661, 0.6977], ["O", 0.357, 0.9246, 0.9027], ["O", 0.6241, 0.1358, 0.7976], ["O", 0.5401, 0.2685, 0.9117], ["Mg", 0.0719, 0.5813, 0.7244], ["O", 0.3543, 0.1012, 0.7981], ["Mg", 0.6263, 0.1747, 0.9393], ["O", 0.4541, 0.6022, 0.8069], ["Ti", 0.5007, 0.7848, 0.8177], ["O", 0.3481, 0.6606, 0.9616], ["O", 0.5046, 0.996, 0.9604], ["Ti", 0.9722, 0.6298, 0.9404], ["Ti", 0.8204, 0.8821, 0.778], ["O", 0.2658, 0.9291, 0.7496], ["O", 0.848, 0.688, 0.6441], ["O", 0.9991, 0.0205, 0.6475], ["Ti", 0.1915, 0.6729, 0.6602], ["O", 0.2794, 0.3194, 0.8045], ["O", 0.233, 0.7207, 0.698], ["Ti", 0.3726, 0.2611, 0.7762], ["O", 0.4065, 0.2827, 0.6939], ["O", 0.8495, 0.9758, 0.9096], ["Mg", 0.5882, 0.393, 0.6747], ["O", 0.8019, 0.156, 0.9581], ["Ti", 0.1696, 0.8894, 0.8912], ["Mg", 0.56, 0.3048, 0.871], ["O", 0.9875, 0.5291, 0.7653], ["O", 0.6666, 0.728, 0.7559], ["O", 0.3688, 0.2599, 0.8552], ["O", 0.0721, 0.2047, 0.865], ["O", 0.4449, 0.7931, 0.8581], ["O", 0.9834, 0.5024, 0.9624], ["O", 0.3382, 0.6755, 0.6448], ["Ti", 0.4166, 0.4427, 0.8313], ["O", 0.7135, 0.0641, 0.8567], ["O", 0.1007, 0.7699, 0.8018], ["O", 0.6678, 0.316, 0.6454]]}, "structure_after_r2scan": {"lattice_angstrom": [[9.567, 5.524, 0.0], [-9.567, 5.524, 0.0], [0.0, 0.0, 46.275]], "sites_fractional": [["Ga", 0.0034, 0.4998, 0.6055], ["Ga", 0.1683, 0.8324, 0.6046], ["Ga", 0.0007, 0.0032, 0.6078], ["Ga", 0.1711, 0.3319, 0.6078], ["Ga", 0.3385, 0.6672, 0.6051], ["Ga", 0.3291, 0.164, 0.6046], ["Ga", 0.5055, 0.5032, 0.607], ["Ga", 0.6715, 0.8379, 0.6064], ["Ga", 0.5018, 0.0034, 0.6071], ["Ga", 0.668, 0.3331, 0.607], ["Ga", 0.8369, 0.6695, 0.6055], ["Ga", 0.8328, 0.1678, 0.6065], ["N", 0.1694, 0.666, 0.5914], ["N", 0.3358, 0.9996, 0.5921], ["N", 0.1646, 0.1663, 0.5916], ["N", 0.3366, 0.4989, 0.5931], ["N", 0.5043, 0.8378, 0.5933], ["N", 0.5001, 0.3327, 0.5933], ["N", 0.6697, 0.6707, 0.5919], ["N", 0.8357, 0.0035, 0.5926], ["N", 0.6673, 0.1672, 0.5923], ["N", 0.8356, 0.5005, 0.5931], ["N", 0.0037, 0.838, 0.5929], ["N", 0.0028, 0.3324, 0.5931], ["Ga", 0.1669, 0.6663, 0.5497], ["Ga", 0.3342, 0.0, 0.55], ["Ga", 0.1656, 0.1666, 0.5501], ["Ga", 0.3335, 0.499, 0.5506], ["Ga", 0.5011, 0.8346, 0.5506], ["Ga", 0.5002, 0.3335, 0.5507], ["Ga", 0.6668, 0.6673, 0.5502], ["Ga", 0.834, 0.0006, 0.5505], ["Ga", 0.6667, 0.1666, 0.5503], ["Ga", 0.8335, 0.4999, 0.5505], ["Ga", 0.0005, 0.8348, 0.5504], ["Ga", 0.0007, 0.3328, 0.5507], ["N", 0.0, 0.5, 0.5364], ["N", 0.1667, 0.8333, 0.5364], ["N", 0.0, 0.0, 0.5364], ["N", 0.1667, 0.3333, 0.5364], ["N", 0.3333, 0.6667, 0.5364], ["N", 0.3333, 0.1667, 0.5364], ["N", 0.5, 0.5, 0.5364], ["N", 0.6667, 0.8333, 0.5364], ["N", 0.5, 0.0, 0.5364], ["N", 0.6667, 0.3333, 0.5364], ["N", 0.8333, 0.6667, 0.5364], ["N", 0.8333, 0.1667, 0.5364], ["Ga", 0.0, 0.5, 0.4941], ["Ga", 0.1667, 0.8333, 0.4941], ["Ga", 0.0, 0.0, 0.4941], ["Ga", 0.1667, 0.3333, 0.4941], ["Ga", 0.3333, 0.6667, 0.4941], ["Ga", 0.3333, 0.1667, 0.4941], ["Ga", 0.5, 0.5, 0.4941], ["Ga", 0.6667, 0.8333, 0.4941], ["Ga", 0.5, 0.0, 0.4941], ["Ga", 0.6667, 0.3333, 0.4941], ["Ga", 0.8333, 0.6667, 0.4941], ["Ga", 0.8333, 0.1667, 0.4941], ["N", 0.1667, 0.6667, 0.4802], ["N", 0.3333, 1.0, 0.4802], ["N", 0.1667, 0.1667, 0.4802], ["N", 0.3333, 0.5, 0.4802], ["N", 0.5, 0.8333, 0.4802], ["N", 0.5, 0.3333, 0.4802], ["N", 0.6667, 0.6667, 0.4802], ["N", 0.8333, 1.0, 0.4802], ["N", 0.6667, 0.1667, 0.4802], ["N", 0.8333, 0.5, 0.4802], ["N", 0.0, 0.8333, 0.4802], ["N", 1.0, 0.3333, 0.4802], ["Ga", 0.1667, 0.6667, 0.4379], ["Ga", 0.3333, 1.0, 0.4379], ["Ga", 0.1667, 0.1667, 0.4379], ["Ga", 0.3333, 0.5, 0.4379], ["Ga", 0.5, 0.8333, 0.4379], ["Ga", 0.5, 0.3333, 0.4379], ["Ga", 0.6667, 0.6667, 0.4379], ["Ga", 0.8333, 1.0, 0.4379], ["Ga", 0.6667, 0.1667, 0.4379], ["Ga", 0.8333, 0.5, 0.4379], ["Ga", 0.0, 0.8333, 0.4379], ["Ga", 1.0, 0.3333, 0.4379], ["N", 0.0, 0.5, 0.4241], ["N", 0.1667, 0.8333, 0.4241], ["N", 0.0, 0.0, 0.4241], ["N", 0.1667, 0.3333, 0.4241], ["N", 0.3333, 0.6667, 0.4241], ["N", 0.3333, 0.1667, 0.4241], ["N", 0.5, 0.5, 0.4241], ["N", 0.6667, 0.8333, 0.4241], ["N", 0.5, 0.0, 0.4241], ["N", 0.6667, 0.3333, 0.4241], ["N", 0.8333, 0.6667, 0.4241], ["N", 0.8333, 0.1667, 0.4241], ["Ga", 0.0, 0.5, 0.3818], ["Ga", 0.1667, 0.8333, 0.3818], ["Ga", 0.0, 0.0, 0.3818], ["Ga", 0.1667, 0.3333, 0.3818], ["Ga", 0.3333, 0.6667, 0.3818], ["Ga", 0.3333, 0.1667, 0.3818], ["Ga", 0.5, 0.5, 0.3818], ["Ga", 0.6667, 0.8333, 0.3818], ["Ga", 0.5, 0.0, 0.3818], ["Ga", 0.6667, 0.3333, 0.3818], ["Ga", 0.8333, 0.6667, 0.3818], ["Ga", 0.8333, 0.1667, 0.3818], ["N", 0.1667, 0.6667, 0.368], ["N", 0.3333, 1.0, 0.368], ["N", 0.1667, 0.1667, 0.368], ["N", 0.3333, 0.5, 0.368], ["N", 0.5, 0.8333, 0.368], ["N", 0.5, 0.3333, 0.368], ["N", 0.6667, 0.6667, 0.368], ["N", 0.8333, 1.0, 0.368], ["N", 0.6667, 0.1667, 0.368], ["N", 0.8333, 0.5, 0.368], ["N", 0.0, 0.8333, 0.368], ["N", 1.0, 0.3333, 0.368], ["H", 0.3333, 1.0, 0.3459], ["H", 0.1667, 0.1667, 0.3459], ["H", 0.3333, 0.5, 0.3459], ["H", 0.5, 0.8333, 0.3459], ["H", 0.6667, 0.6667, 0.3459], ["H", 0.6667, 0.1667, 0.3459], ["H", 0.8333, 0.5, 0.3459], ["H", 0.0, 0.8333, 0.3459], ["H", 1.0, 0.3333, 0.3459], ["Ga", 0.9985, 0.4996, 0.0008], ["Ga", 0.1624, 0.8267, 0.9973], ["Ga", 0.9996, 0.9997, 0.9997], ["Ga", 0.1636, 0.3328, 0.0012], ["Ga", 0.3325, 0.6655, 0.0013], ["Ga", 0.3321, 0.1657, 0.0012], ["Ga", 0.4972, 0.5004, 0.0002], ["Ga", 0.6669, 0.8333, 0.9995], ["Ga", 0.4996, 0.9987, 0.9992], ["Ga", 0.6637, 0.3347, 0.0015], ["Ga", 0.8329, 0.6663, 0.9998], ["Ga", 0.8292, 0.1656, 0.9986], ["N", 0.1666, 0.6653, 0.0144], ["N", 0.33, 0.9965, 0.0126], ["N", 0.1661, 0.1673, 0.0141], ["N", 0.3317, 0.4986, 0.0144], ["N", 0.5008, 0.8326, 0.0138], ["N", 0.4966, 0.3347, 0.0146], ["N", 0.665, 0.6657, 0.013], ["N", 0.8323, 0.0011, 0.0135], ["N", 0.6647, 0.1672, 0.0136], ["N", 0.8302, 0.4998, 0.0144], ["N", 0.0005, 0.8326, 0.0135], ["N", 0.9956, 0.33, 0.0134], ["Ga", 0.1667, 0.6671, 0.0561], ["Ga", 0.3324, 0.9986, 0.0553], ["Ga", 0.1664, 0.1665, 0.0561], ["Ga", 0.3333, 0.4999, 0.0564], ["Ga", 0.5005, 0.8336, 0.0559], ["Ga", 0.4995, 0.3338, 0.0565], ["Ga", 0.6668, 0.6668, 0.0557], ["Ga", 0.8334, 0.0005, 0.0556], ["Ga", 0.6666, 0.1665, 0.0558], ["Ga", 0.833, 0.5004, 0.0562], ["Ga", 0.0008, 0.8333, 0.0555], ["Ga", 0.9988, 0.3325, 0.0559], ["N", 0.0, 0.5, 0.07], ["N", 0.1667, 0.8333, 0.07], ["N", 0.0, 0.0, 0.07], ["N", 0.1667, 0.3333, 0.07], ["N", 0.3333, 0.6667, 0.07], ["N", 0.3333, 0.1667, 0.07], ["N", 0.5, 0.5, 0.07], ["N", 0.6667, 0.8333, 0.07], ["N", 0.5, 0.0, 0.07], ["N", 0.6667, 0.3333, 0.07], ["N", 0.8333, 0.6667, 0.07], ["N", 0.8333, 0.1667, 0.07], ["Ga", 0.0, 0.5, 0.1122], ["Ga", 0.1667, 0.8333, 0.1122], ["Ga", 0.0, 0.0, 0.1122], ["Ga", 0.1667, 0.3333, 0.1122], ["Ga", 0.3333, 0.6667, 0.1122], ["Ga", 0.3333, 0.1667, 0.1122], ["Ga", 0.5, 0.5, 0.1122], ["Ga", 0.6667, 0.8333, 0.1122], ["Ga", 0.5, 0.0, 0.1122], ["Ga", 0.6667, 0.3333, 0.1122], ["Ga", 0.8333, 0.6667, 0.1122], ["Ga", 0.8333, 0.1667, 0.1122], ["N", 0.1667, 0.6667, 0.1261], ["N", 0.3333, 1.0, 0.1261], ["N", 0.1667, 0.1667, 0.1261], ["N", 0.3333, 0.5, 0.1261], ["N", 0.5, 0.8333, 0.1261], ["N", 0.5, 0.3333, 0.1261], ["N", 0.6667, 0.6667, 0.1261], ["N", 0.8333, 1.0, 0.1261], ["N", 0.6667, 0.1667, 0.1261], ["N", 0.8333, 0.5, 0.1261], ["N", 0.0, 0.8333, 0.1261], ["N", 1.0, 0.3333, 0.1261], ["Ga", 0.1667, 0.6667, 0.1684], ["Ga", 0.3333, 1.0, 0.1684], ["Ga", 0.1667, 0.1667, 0.1684], ["Ga", 0.3333, 0.5, 0.1684], ["Ga", 0.5, 0.8333, 0.1684], ["Ga", 0.5, 0.3333, 0.1684], ["Ga", 0.6667, 0.6667, 0.1684], ["Ga", 0.8333, 1.0, 0.1684], ["Ga", 0.6667, 0.1667, 0.1684], ["Ga", 0.8333, 0.5, 0.1684], ["Ga", 0.0, 0.8333, 0.1684], ["Ga", 1.0, 0.3333, 0.1684], ["N", 0.0, 0.5, 0.1822], ["N", 0.1667, 0.8333, 0.1822], ["N", 0.0, 0.0, 0.1822], ["N", 0.1667, 0.3333, 0.1822], ["N", 0.3333, 0.6667, 0.1822], ["N", 0.3333, 0.1667, 0.1822], ["N", 0.5, 0.5, 0.1822], ["N", 0.6667, 0.8333, 0.1822], ["N", 0.5, 0.0, 0.1822], ["N", 0.6667, 0.3333, 0.1822], ["N", 0.8333, 0.6667, 0.1822], ["N", 0.8333, 0.1667, 0.1822], ["Ga", 0.0, 0.5, 0.2245], ["Ga", 0.1667, 0.8333, 0.2245], ["Ga", 0.0, 0.0, 0.2245], ["Ga", 0.1667, 0.3333, 0.2245], ["Ga", 0.3333, 0.6667, 0.2245], ["Ga", 0.3333, 0.1667, 0.2245], ["Ga", 0.5, 0.5, 0.2245], ["Ga", 0.6667, 0.8333, 0.2245], ["Ga", 0.5, 0.0, 0.2245], ["Ga", 0.6667, 0.3333, 0.2245], ["Ga", 0.8333, 0.6667, 0.2245], ["Ga", 0.8333, 0.1667, 0.2245], ["N", 0.1667, 0.6667, 0.2383], ["N", 0.3333, 1.0, 0.2383], ["N", 0.1667, 0.1667, 0.2383], ["N", 0.3333, 0.5, 0.2383], ["N", 0.5, 0.8333, 0.2383], ["N", 0.5, 0.3333, 0.2383], ["N", 0.6667, 0.6667, 0.2383], ["N", 0.8333, 1.0, 0.2383], ["N", 0.6667, 0.1667, 0.2383], ["N", 0.8333, 0.5, 0.2383], ["N", 0.0, 0.8333, 0.2383], ["N", 1.0, 0.3333, 0.2383], ["H", 0.3333, 1.0, 0.2604], ["H", 0.1667, 0.1667, 0.2604], ["H", 0.3333, 0.5, 0.2604], ["H", 0.5, 0.8333, 0.2604], ["H", 0.6667, 0.6667, 0.2604], ["H", 0.6667, 0.1667, 0.2604], ["H", 0.8333, 0.5, 0.2604], ["H", 0.0, 0.8333, 0.2604], ["H", 1.0, 0.3333, 0.2604], ["O", 0.1828, 0.8126, 0.6443], ["O", 0.8963, 0.2687, 0.8155], ["O", 0.7426, 0.6398, 0.801], ["O", 0.1829, 0.079, 0.9013], ["O", 0.7109, 0.3476, 0.8439], ["Ti", 0.5974, 0.5403, 0.7712], ["Ti", 0.327, 0.8132, 0.7302], ["Ti", 0.7225, 0.9906, 0.9371], ["O", 0.8003, 0.8392, 0.695], ["O", 0.2285, 0.1204, 0.7462], ["O", 0.314, 0.3457, 0.915], ["O", 0.6898, 0.842, 0.9593], ["Mg", 0.0877, 0.9047, 0.7314], ["Ti", 0.2228, 0.2361, 0.8819], ["O", 0.7206, 0.0569, 0.695], ["O", 0.1753, 0.344, 0.9606], ["O", 0.4151, 0.4163, 0.7564], ["Mg", 0.6881, 0.0377, 0.7382], ["O", 0.8453, 0.676, 0.9599], ["O", 0.9992, 0.155, 0.693], ["O", 0.566, 0.4923, 0.8539], ["O", 0.9308, 0.9133, 0.8091], ["Ti", 0.6984, 0.6826, 0.6633], ["O", 0.4702, 0.0825, 0.8562], ["Ti", 0.1671, 0.1519, 0.6693], ["O", 0.1475, 0.7123, 0.8787], ["O", 0.9543, 0.6974, 0.7127], ["O", 0.3375, 0.1859, 0.9607], ["O", 0.8313, 0.0185, 0.7576], ["O", 0.2915, 0.6575, 0.7525], ["Ti", 0.6977, 0.5087, 0.8293], ["Ti", 0.9823, 0.7975, 0.8256], ["Mg", 0.6763, 0.3155, 0.7377], ["O", 0.1215, 0.9175, 0.8528], ["Mg", 0.8668, 0.0654, 0.8743], ["O", 0.1622, 0.0198, 0.6945], ["O", 0.4804, 0.1962, 0.7515], ["Mg", 0.0074, 0.3226, 0.6637], ["Ti", 0.4965, 0.962, 0.8774], ["O", 0.809, 0.2467, 0.7455], ["Ti", 0.4433, 0.0118, 0.7812], ["O", 0.0623, 0.4668, 0.8635], ["Mg", 0.089, 0.3545, 0.8343], ["O", 0.0102, 0.011, 0.9608], ["Ti", 0.2344, 0.6018, 0.8732], ["O", 0.986, 0.3908, 0.7015], ["Mg", 0.8847, 0.8512, 0.9375], ["O", 0.0905, 0.3314, 0.7515], ["O", 0.2776, 0.5742, 0.9087], ["Ti", 0.9625, 0.2493, 0.7248], ["Mg", 0.9595, 0.3616, 0.7777], ["O", 0.2921, 0.468, 0.8529], ["Ti", 0.7973, 0.6857, 0.7251], ["O", 0.6487, 0.8605, 0.8057], ["Ti", 0.1539, 0.6586, 0.7808], ["Ti", 0.3617, 0.1415, 0.7169], ["O", 0.7111, 0.5065, 0.7472], ["Ti", 0.653, 0.1632, 0.6683], ["O", 0.1586, 0.7901, 0.9581], ["O", 0.2778, 0.1207, 0.6427], ["O", 0.3766, 0.8386, 0.8003], ["O", 0.5328, 0.3893, 0.8026], ["Mg", 0.2993, 0.0627, 0.8371], ["O", 0.6965, 0.8495, 0.6467], ["O", 0.8213, 0.1744, 0.6471], ["O", 0.6679, 0.5697, 0.695], ["Ti", 0.8295, 0.9913, 0.6748], ["Mg", 0.2761, 0.4761, 0.7706], ["O", 0.1652, 0.3081, 0.6475], ["Mg", 0.3042, 0.9827, 0.665], ["O", 0.6236, 0.3239, 0.9622], ["O", 0.9131, 0.8313, 0.7519], ["O", 0.8782, 0.5203, 0.9112], ["O", 0.1506, 0.51, 0.8004], ["O", 0.4756, 0.49, 0.9585], ["Mg", 0.1661, 0.1599, 0.9417], ["O", 0.0076, 0.8031, 0.9126], ["O", 0.5448, 0.5241, 0.6458], ["Ti", 0.483, 0.33, 0.9416], ["O", 0.5012, 0.0291, 0.6479], ["Mg", 0.3385, 0.8265, 0.9425], ["O", 0.3649, 0.9824, 0.7047], ["O", 0.8696, 0.6378, 0.848], ["O", 0.4955, 0.9438, 0.7482], ["O", 0.0372, 0.5022, 0.6453], ["O", 0.6209, 0.0295, 0.909], ["Ti", 0.7235, 0.1931, 0.8294], ["Mg", 0.9482, 0.5509, 0.8731], ["Ti", 0.3126, 0.4941, 0.9416], ["O", 0.6038, 0.2422, 0.6982], ["O", 0.3472, 0.9156, 0.9031], ["O", 0.6091, 0.119, 0.7975], ["O", 0.5298, 0.2632, 0.9107], ["Mg", 0.0248, 0.5693, 0.7187], ["O", 0.3329, 0.0804, 0.7969], ["Mg", 0.6137, 0.1691, 0.9376], ["O", 0.4442, 0.586, 0.804], ["Ti", 0.4798, 0.7639, 0.8169], ["O", 0.3417, 0.6549, 0.9611], ["O", 0.5043, 0.988, 0.9598], ["Ti", 0.9652, 0.6271, 0.9407], ["Ti", 0.8057, 0.8718, 0.7773], ["O", 0.2125, 0.8409, 0.7522], ["O", 0.8372, 0.6835, 0.6448], ["O", 0.9903, 0.0227, 0.6478], ["Ti", 0.1887, 0.6626, 0.6599], ["O", 0.259, 0.3021, 0.8026], ["O", 0.2102, 0.6909, 0.6988], ["Ti", 0.3452, 0.2369, 0.7746], ["O", 0.3663, 0.2668, 0.6908], ["O", 0.8373, 0.9731, 0.9112], ["Mg", 0.5601, 0.3845, 0.6742], ["O", 0.796, 0.1501, 0.9582], ["Ti", 0.1582, 0.8819, 0.8914], ["Mg", 0.537, 0.287, 0.8694], ["O", 0.0012, 0.5444, 0.7605], ["O", 0.6529, 0.7097, 0.7544], ["O", 0.3461, 0.2455, 0.854], ["O", 0.0591, 0.2032, 0.8656], ["O", 0.4319, 0.7838, 0.8574], ["O", 0.9804, 0.5005, 0.9623], ["O", 0.3386, 0.6712, 0.6449], ["Ti", 0.397, 0.4263, 0.8288], ["O", 0.7065, 0.0654, 0.856], ["O", 0.0818, 0.7458, 0.8046], ["O", 0.6629, 0.3162, 0.6465]]}, "definitions": "The barrier for holes is the channel's valence edge less the insulator's, and that for electrons is the insulator's conduction edge less the channel's. By our own rule, the glass's valence edge passes over one filled level for every 20 anions, which in oxides usually puts it 0.2 to 0.7 eV under the highest, and with nitrogen can put it further. Its conduction edge passes over up to as many empty levels that are spread over fewer than ten atoms.", "notes_on_the_results": {"known_limit": "Against 12 measured cases on GaN and SiC, ten of this method's conduction edges were within about 0.8 eV, as often high as low. MgO's was about 3 eV too low, and that of an oxide of Al and Ti 1.5 eV too high. So a change in the barrier for electrons between insulators was no better than predicting none. "}, "run_times": ["r²SCAN and HSE06 on the channel's crystal (4 atoms): 11 s on 16 vCPUs (Intel Xeon).", "melt, quench and vibrations of the glass with PET-MAD, 6 runs (112 atoms): 1,407 to 3,600 s each on 4 vCPUs (AMD EPYC, Intel Xeon).", "r²SCAN relaxation of the glass in the DFT code, 6 runs (112 atoms): 219 to 742 s each on 16 vCPUs (AMD EPYC, Intel Xeon).", "levels of the glass in the DFT code, once with HSE06 and twice with dielectric-dependent PBE0, 6 runs (112 atoms): 302 to 437 s each on 16 vCPUs (AMD EPYC).", "melt and quench of the insulator on the channel with PET-MAD, 10 runs (294 atoms): 836 to 1,898 s each on 16 vCPUs (AMD EPYC, Intel Xeon).", "r²SCAN relaxation of the stack in the DFT code, 10 runs (384 atoms): 339 to 1,080 s each on 16 vCPUs (AMD EPYC, Intel Xeon)."]}